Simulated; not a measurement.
{"molecule": "WCl5(C2H4)", "what": "The cross section and rate for the ionisation of pentachloro(ethylene)tungsten by electrons, with its polarisability, in the gas", "formula": "C2H4Cl5W", "ligands": {"C2H4": "ethylene"}, "about": "Each species is calculated as one molecule in vacuum, in its lowest form found. Molecules are chosen to fill series, and some have never been made.", "series": ["The ions of MCl5(C2H4), in the gas", "The ions of WCl5L (L neutral), in the gas"], "method": {"structure": "The lowest form found of the neutral, a doublet, from starts that the learned potential OrbMol-v2 proposed. It was relaxed in ωB97X-D3(BJ), in PySCF.", "cross_section": "The binary-encounter-Bethe (BEB) model of Kim and Rudd (Phys. Rev. A 50, 3954), a formula with no fitted constant, on the binding and kinetic energies of Hartree–Fock orbitals from PySCF 2.15.1. Those are in def2-TZVP. The level with the largest share (87%) of the orbital that ωB97X-D3(BJ)'s ion lacks is moved to ωB97M-V's vertical ionisation energy, as is any that lies above that, and the others keep Hartree–Fock's energies, which are often too deep. The rates depend strongly on those levels, so they're rougher than the peak. It's the total over all the ions that a collision gives, but leaves out excitation followed by autoionisation. Orbitals of like energies are listed together. Atoms beyond Ne have that basis uncontracted, and SBKJC core potentials, after Huo and Kim (Chem. Phys. Lett. 319, 576). Ionisation from those cores is left out.", "on_G₀W₀'s_levels": "The same sum, on ωB97X-D3(BJ)'s orbitals in that basis, with their binding energies from PySCF's G₀W₀ (density-fitted, by analytic continuation), and with no level moved. Each estimates a band of the photoelectron spectrum, without spin–orbit coupling, though beyond about 20 eV a real band often breaks up into satellites. Levels that DFT puts deeper than 40 eV only keep DFT's energies, and are marked so. A level's make-up is Löwdin's, in the free atoms' orbitals. Each spin has levels of its own, which only roughly stand for the ion's multiplets.", "dipole_and_polarisability": "ωB97M-V without its VV10 term, in PySCF, with all electrons in x2c-TZVPPall and diffuse functions. The polarisability is the electronic part alone, from the dipole in small static fields."}, "checks_against_measurements": ["On 1 measured peak cross section of a transition metal's compound, BEB on Hartree–Fock's levels is off by 0.30 Å² (2.0%), but that is too few to judge. BEB on G₀W₀'s levels is off by 9.7%.", "The rates, and the cross sections away from the peak, aren't checked.", "On 23 measured first photoelectron bands of transition metals' compounds (mostly closed shells), G₀W₀ is off by a mean of 0.25 eV (2.6%) and at most 0.7 eV, which passes the limit of 5% that was set beforehand. Their deeper levels aren't checked.", "On 16 measured polarisabilities (of hydrides, halides, three metallocenes and OsO4), ωB97M-V is off by a mean of 0.31 Å³ (3.6%), which passes the limit of 6% that was set beforehand, as do its trends. It had no case like this one, so this counts as unchecked."], "doubts": ["Some of these results are doubtful; see the notes after them."], "vertical_ionisation_energy_eV": {"ωB97M-V": 8.77, "PBE0-D3(BJ)": 8.45, "r²SCAN-D4": 8.2, "B2GP-PLYP-D3(BJ)": 8.23}, "Hartree–Fock_orbitals_[binding_eV,kinetic_eV,electrons]": [[11.0, 40.0, 1, "moved to the ionisation energy"], [11.6, 27.9, 2], [11.8, 25.9, 3], [12.3, 24.9, 3], [12.6, 25.2, 5], [12.8, 24.0, 1], [14.3, 23.4, 5], [14.5, 22.1, 1], [14.5, 24.4, 1], [14.9, 25.0, 4], [15.5, 28.8, 2], [15.8, 25.1, 3], [16.1, 25.8, 1], [16.4, 32.3, 1], [16.7, 25.4, 2], [17.8, 34.4, 2], [19.4, 25.2, 2], [23.4, 34.0, 2], [29.2, 15.9, 4], [29.9, 16.6, 3], [29.9, 18.9, 1], [30.0, 32.9, 2], [30.9, 19.2, 2], [57.0, 50.6, 2], [58.5, 50.3, 2], [59.4, 50.2, 2], [98.9, 37.0, 2], [307.5, 435.9, 4]], "BEB_cross_section_Å²": {"10 eV": 0.0966, "12 eV": 0.331, "15 eV": 2.46, "20 eV": 8.06, "30 eV": 15.9, "50 eV": 22.4, "70 eV": 23.7, "100 eV": 23.0, "200 eV": 18.1, "500 eV": 10.5, "1000 eV": 6.34}, "its_peak": {"eV": 74, "Å²": 23.7}, "BEB_rate_coefficient_for_Maxwellian_electrons_m³_per_s": {"kT = 2 eV": {"value": 3.9e-16, "with_the_methods'_highest_and_lowest_ionisation_energies": [3.9e-16, 4.4e-16]}, "kT = 3 eV": {"value": 3.7e-15, "with_the_methods'_highest_and_lowest_ionisation_energies": [3.7e-15, 3.9e-15]}, "kT = 5 eV": {"value": 2.8e-14, "with_the_methods'_highest_and_lowest_ionisation_energies": [2.8e-14, 2.8e-14]}, "kT = 10 eV": {"value": 1.6e-13, "with_the_methods'_highest_and_lowest_ionisation_energies": [1.6e-13, 1.6e-13]}}, "on_G₀W₀'s_levels": {"G₀W₀_levels_[binding_eV,kinetic_eV,electrons,make-up]": [[8.6, 42.6, 1, "49% W 5d, 48% Cl 3p"], [10.8, 26.6, 4, "92% Cl 3p"], [11.1, 27.7, 2, "78% Cl 3p"], [11.3, 24.9, 3, "99% Cl 3p"], [11.6, 25.3, 5, "95% Cl 3p"], [12.9, 23.7, 2, "94% Cl 3p"], [13.2, 22.5, 1, "78% Cl 3p, 21% W 5d"], [13.2, 24.3, 4, "82% Cl 3p"], [13.6, 26.0, 3, "62% Cl 3p, 34% W 5d"], [13.8, 28.9, 2, "37% C 2p, 34% H 1s"], [14.0, 29.7, 2, "59% Cl 3p, 29% W 5d"], [14.3, 23.0, 2, "52% Cl 3p, 21% W 5d"], [14.4, 26.5, 2, "60% Cl 3p"], [15.0, 25.6, 2, "70% Cl 3p"], [16.1, 34.6, 2, "68% C 2p, 25% H 1s"], [17.6, 25.3, 2, "64% C 2p, 26% H 1s"], [20.8, 34.8, 2, "34% H 1s, 34% C 2s"], [24.4, 16.4, 4, "90% Cl 3s"], [25.0, 16.4, 4, "92% Cl 3s"], [25.6, 36.6, 2, "53% C 2s"], [25.9, 16.9, 2, "68% Cl 3s"], [52.2, 50.3, 5, "98% W 5p", "DFT's"], [52.7, 50.2, 1, "98% W 5p", "DFT's"], [88.2, 37.4, 2, "98% W 5s", "DFT's"], [281.2, 435.4, 4, "99% C 1s", "DFT's"]], "BEB_cross_section_Å²": {"10 eV": 0.107, "12 eV": 0.87, "15 eV": 4.35, "20 eV": 11.2, "30 eV": 20.2, "50 eV": 27.0, "70 eV": 28.0, "100 eV": 26.8, "200 eV": 20.7, "500 eV": 11.9, "1000 eV": 7.14}, "its_peak": {"eV": 68, "Å²": 28.0}, "BEB_rate_coefficient_for_Maxwellian_electrons_m³_per_s": {"kT = 2 eV": 6.5e-16, "kT = 3 eV": 5.7e-15, "kT = 5 eV": 3.9e-14, "kT = 10 eV": 2e-13}, "agreement": "Its first level, at 8.64 eV, is 1% below ωB97M-V's vertical ionisation energy without its spin–orbit shift. Its peak is 18% above that on Hartree–Fock's levels, and its rate at kT = 3 eV is 55% above theirs."}, "in_ωB97M-V": {"dipole_moment_D": 3.35, "mean_polarisability_Å³": 21.8}, "atoms_in_ωB97X-D3(BJ)_Å": "W 0.000 0.000 0.000; Cl 2.053 0.823 -0.692; Cl -0.790 0.262 -2.079; Cl -2.064 -0.819 0.663; Cl -0.505 2.018 0.907; Cl 0.810 -2.117 -0.116; C 1.520 -0.069 2.237; C 0.325 -0.545 2.629; H 1.763 0.983 2.318; H 2.307 -0.729 1.896; H -0.437 0.108 3.036; H 0.106 -1.605 2.615", "notes_on_the_results": {"doubts": ["ωB97M-V lies 0.32 eV outside the other functionals' range for the vertical ionisation energy, so the main value is unsure. In smaller compounds of transition metals where it did so, CCSD(T) usually lay towards the others."]}, "run_times": ["ωB97X-D3(BJ) relaxations of a neutral species, with its vibrations, and its single points in four functionals and with spin–orbit coupling, and its ions at that structure, its Hartree–Fock orbitals and its dipole in small fields, in PySCF (12 atoms): 3,333 s on 8 vCPUs (AMD EPYC).", "ωB97X-D3(BJ) single points of a neutral and its cation, with the neutral's Hartree–Fock orbitals and G0W0 levels, in PySCF (12 atoms): 282 s on 8 vCPUs (Intel Xeon)."]}